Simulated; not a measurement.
{"formula": "V3GaN", "space_group": "Cmcm", "property": "orbital make-up of the electronic states", "method": {"name": "r²SCAN, with Löwdin's projections of the states", "program": "our DFT code", "known_error": "In our tests on 61 crystals, our DFT code and VASP agreed within 0.05 eV on a centre and 1 point on a share nine times in ten, but another choice of orbitals often changes a share by 10 to 60% of itself, and typically moves a centre by 0.1 eV, or by 0.3 for an early metal's d and 0.7 for a metal's p."}, "notes": ["Our DFT code projects the states on free atoms' orbitals, made orthogonal by Löwdin's method, and our own script averages over energy, so counts and shares are approximate.", "A shell's centre is the mean energy of the middle 80% of its filled states, over all its element's atoms, and its marks are the means around their 10% and 90% points. Its count includes its share of the bonds, so a formally empty shell has one too.", "What a shell has below the lowest energy that is counted, as in the 2s bands of N, O and F, is left out, so its count can be short.", "Energies are from the Fermi level, and states are counted down to −12 eV, or −17 for Ga 4s. A shell may have gaps between its marks, so its centre is a mean and needn't be a level. Weight in a distant band can pull a mark far out, and the centre too.", "Densities of states are of both spins, and are converged to about 5%, except beside narrow peaks and in dips. Those at the Fermi level are averaged over about 0.1 eV, so beside a steep edge they take in its tail.", "The rest of the states lies in shells that aren't named, such as most elements' outer s, or in no orbital, as between the atoms. Most metals' empty p shells aren't projected on, so their neighbours' counts and shares take in part of that weight."], "caution": "The crystal's structure or ground state is in some doubt; see the notes after the results.", "values": {"filled_shells": {"V 3d": {"electrons_per_atom": 3.8, "centre_eV": -2.14, "lower_mark_eV": -6.1, "upper_mark_eV": -0.4}, "Ga 4s": {"electrons_per_atom": 1.2, "centre_eV": -7.35, "lower_mark_eV": -9.1, "upper_mark_eV": -4.4}, "Ga 4p": {"electrons_per_atom": 2.6, "centre_eV": -3.07, "lower_mark_eV": -6.5, "upper_mark_eV": -1.4}, "N 2p": {"electrons_per_atom": 4.1, "centre_eV": -6.27, "lower_mark_eV": -7.4, "upper_mark_eV": -4.8}}, "states_at_the_fermi_level_per_eV_per_atom": 0.49, "mean_states_per_eV_per_atom_in_ranges_from_the_fermi_level": {"−1.5 to 0 eV": 0.68, "−0.3 to 0 eV": 0.66, "0 to 0.3 eV": 0.6, "0 to 1.5 eV": 0.97}, "shares_at_the_fermi_level_percent": {"V 3d": 91, "Ga 4p": 4, "N 2p": 2, "the rest": 3}, "states_at_the_fermi_level_per_eV_per_atom_of_its_element": {"V 3d": 0.75, "Ga 4s": 0.01, "Ga 4p": 0.096, "N 2p": 0.048}}, "structure": {"cell": {"a": 2.972, "b": 10.167, "c": 7.837}, "sites": [["V", "4c", 0, 0.0326, 0.25], ["V", "8f", 0, 0.3738, 0.0463], ["Ga", "4c", 0, 0.741, 0.25], ["N", "4a", 0, 0, 0]], "relaxed_in": "r²SCAN", "starting_structure": "a calculated one from the Materials Project"}, "ground_state": {"method": "r²SCAN", "program": "our DFT code", "energy_above_hull_meV_per_atom": 4, "magnetic_order": "antiferromagnetic", "kind_of_order_is_decided_in_this_method": false}, "notes_on_the_results": {"notes": ["Within 1.5 eV of the Fermi level the density of states, per eV and atom and averaged over about 0.1 eV, is highest (1.21) at +1.35 eV. Within 1.5 eV of the Fermi level it is lowest (0.45) at +0.05 eV.", "The remaining notes are on the crystal's structure and ground state.", "The magnetic order is undecided, since the lowest states are too close to rank with confidence. DFT often gives a metal weak moments that the real one lacks, so this one's may not be real."]}, "run_times": {"this_property": ["Our DFT code, r²SCAN single point with density of states (10 atoms, 720 k-points, 4,761-point k-mesh for the density of states, spin-polarised): 4.5 min on 16 vCPUs (Intel Xeon)."]}}